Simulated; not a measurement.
{"formula": "Ta2Nb4W", "space_group": "P-1", "property": "electric field gradients and quadrupole couplings", "method": {"name": "r²SCAN", "program": "dft", "known_error": "In our tests on 74 crystals, 83 quadrupole couplings of various elements lay typically 10% from the measured ones, and within 25% four times in five, though small ones can be far off."}, "notes": ["The gradients are for atoms at rest. Vzz is the tensor's principal value of largest size. A coupling is the size of eQVzz/h, for the isotope's tabulated quadrupole moment Q (Stone, IAEA, INDC(NDS)-0833, 2021). A site's number counts its element's sites in the structure's order.", "Spin–orbit coupling is left out, which can move the gradients at and beside Ta and W. In our tests it moved some heavy elements' by next to nothing, and Bi's in Bi₂Se₃ by over half.", "We haven't compared a gradient at W with measurement, so the known error doesn't cover it."], "caution": "Some of these results are doubtful; see the notes after them.", "values": {"sites": {"Ta": {"Vzz_1e21_V_per_m2": -3.88, "asymmetry": 0.91, "isotope": "181Ta", "quadrupole_coupling_size_MHz": 298, "highest_NQR_line_MHz": 58.1}, "Nb1": {"Vzz_1e21_V_per_m2": -3.59, "asymmetry": 0.48, "Vzz_axis": "along its bonds to Ta and W", "isotope": "93Nb", "quadrupole_coupling_size_MHz": 27.8, "highest_NQR_line_MHz": 4.55}, "Nb2": {"Vzz_1e21_V_per_m2": -2.18, "asymmetry": 0.1, "Vzz_axis": "along its bonds to Nb and W", "isotope": "93Nb", "quadrupole_coupling_size_MHz": 16.9, "highest_NQR_line_MHz": 2.81}, "W": {"Vzz_1e21_V_per_m2": -5.74, "asymmetry": 0.94}}}, "structure": {"cell": {"a": 2.852, "b": 7.103, "c": 7.129, "alpha": 117.78, "beta": 97.95, "gamma": 97.17}, "sites": [["Ta", "2i", 0.2862, 0.7165, 0.1389], ["Nb", "2i", 0.131, 0.86, 0.5749], ["Nb", "2i", 0.4344, 0.5751, 0.7159], ["W", "1a", 0, 0, 0]], "relaxed_in": "r²SCAN", "starting_structure": "a calculated one from the Alexandria database"}, "ground_state": {"method": "r²SCAN", "program": "dft", "energy_above_hull_meV_per_atom": 23, "magnetic_order": "none"}, "notes_on_the_results": {"notes": ["By Löwdin's projections, Nb1's d orbitals hold 4.38 electrons, and dxy + dx²−y² − (dxz + dyz)/2 − dz² is +0.03, with z along the axis of Vzz; Nb2's d orbitals hold 4.38 electrons, and dxy + dx²−y² − (dxz + dyz)/2 − dz² is +0.04, with z along the axis of Vzz. These counts move charge from anions to cations, so they compare only between sites with like neighbours, and to about 0.03 electron. A positive imbalance makes Vzz more positive, but uneven p orbitals, which aren't counted, often outweigh it.", "At Ta and W, a coarser mesh of k-points may change the gradient by up to a quarter, or by 0.04 × 10²¹ V/m² where it is small.", "Where the asymmetry is near 1, Vzz's sign and axis say little."]}, "run_times": {"this_property": ["r²SCAN single point with electric field gradients, 2 runs (7 atoms): 27 s (1,728 k-points) and 49 s (3,740 k-points) on 16 vCPUs (AMD EPYC).", "r²SCAN single point (7 atoms, 833 k-points): 21 s on 16 vCPUs (AMD EPYC).", "Together these used 26 vCPU-minutes."]}}